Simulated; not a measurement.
{"formula": "K2TlUSe4", "space_group": "P2/m", "property": "effective masses", "method": {"name": "r²SCAN+rVV10 without spin–orbit coupling or phonons, as the bare bands' conductivity masses, averaged over each edge's carriers at 300 K", "program": "The DFT code and BoltzTraP2 26.3.1"}, "notes": ["A carrier's mass is the harmonic mean over directions.", "The distance to the next band is the least at one k-point, among the states within 0.1 eV of the edge.", "The moments are held in their order, which a real crystal may have lost at 300 K. Another order, even of nearly the same energy, can halve or double a heavy mass.", "Values are capped at 50 mₑ. A heavier mass is only rough, and the interpolation's noise can make it far too light.", "In reality an actinide's 5f bands are much changed by spin–orbit coupling and by correlation, which are left out, so the figures for any edge that is made of them are only a rough guide.", "The remaining notes are on the crystal's structure and ground state.", "A partly filled 5f shell has several states in r²SCAN, and a calculation can end in one that is up to 0.1 eV per atom above the lowest, with another gap and another ranking of the magnetic orders.", "The ground state's moments on uranium are the spins alone, without the orbital moments that spin–orbit coupling brings. The real moments on uranium, and their order, may be quite different, or they may vanish.", "r²SCAN puts the filled 5f levels of uranium too high and the empty ones too low, so the real gap may be much wider than r²SCAN's.", "The ground state's two gaps alone don't show whether spin–orbit coupling has inverted the bands.", "With spin–orbit coupling a gap in r²SCAN+rVV10 is usually too narrow, unless the bands are inverted, so it needn't be nearer the real one than the gap without.", "r²SCAN+rVV10 can choose the wrong magnetic order, or give one to a crystal that really has none."], "caution": "Some of these results are doubtful; see the notes after them.", "values": {"electron_mass_mₑ": 9.6, "electron_masses_by_direction_mₑ": {"along b": 3.5, "along c": 42, "normal to the bc plane": "over 50"}, "electron_density_of_states_mass_mₑ": 13, "effective_density_of_conduction_states_at_300_K_per_cm3": 1.2e+21, "distance_to_the_next_conduction_band_of_its_spin_eV": 0.0, "hole_mass_mₑ": 1.2, "hole_masses_by_direction_mₑ": {"at 7° from the normal to the ab plane": 0.64, "along b": 1.5, "at 7° from a": 4.5}, "hole_density_of_states_mass_mₑ": 1.5, "effective_density_of_valence_states_at_300_K_per_cm3": 4.7e+19, "distance_to_the_next_valence_band_of_its_spin_eV": 0.07}, "structure": {"cell": {"a": 7.714, "b": 4.293, "c": 7.878, "beta": 108.11}, "sites": [["K", "1a", 0, 0, 0], ["K", "1f", 0, 0.5, 0.5], ["Tl", "1e", 0.5, 0.5, 0], ["U", "1g", 0.5, 0, 0.5], ["Se", "2m", 0.2914, 0, 0.715], ["Se", "2n", 0.2952, 0.5, 0.2927]], "relaxed_in": "r²SCAN+rVV10", "starting_structure": "a calculated one from the Alexandria database"}, "ground_state": {"method": "r²SCAN+rVV10", "program": "dft", "energy_above_hull_meV_per_atom": 30, "magnetic_order": "antiferromagnetic"}, "notes_on_the_results": {"notes": ["Electrons: 3.53 mₑ along b, 42.3 along c and 240 normal to the bc plane, with a harmonic mean of 9.65. Their density-of-states mass, with all bands and valleys, is 12.9 mₑ. At the edge's own wavevector, the next band of its spin lies 0.26 eV higher. Among the states within 0.1 eV of the edge, that vertical distance falls to zero.", "The gap of these bands, 0.51 eV, is well under HSE06's, 1.21, so their edges may be other states than the real ones, or have other shapes.", "The magnetic cell is twice as large as the crystal's primitive cell. That folds the bands, so the next band can be the same one, brought from another wavevector."], "on_the_method": {"known_error": "We have no test on magnets or on bands as narrow as its electrons', whose masses depend strongly on the functional, and whose real carriers often hop as small polarons."}}, "run_times": {"this_property": ["r²SCAN+rVV10 single point with band energies, 6 runs (16 atoms, 192 k-points, spin-polarised): from 60 s (bands at 1 k-point) to 4.5 min (bands at 320 k-points) on 16 vCPUs (Intel Xeon), summing to 12 min.", "BoltzTraP2, band interpolation and Boltzmann transport (16 atoms, 8 bands, 526 irreducible k-points): 5 s on 4 vCPUs (Intel Xeon).", "Together these used 3.2 vCPU-hours."]}}